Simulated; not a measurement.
{"formula": "Ag2FeO4", "space_group": "Fddd", "property": "magnetocrystalline anisotropy and orbital moments", "method": {"name": "r²SCAN with spin–orbit coupling, by second variation with a local stand-in for r²SCAN's exchange–correlation kernel in the spins' response", "program": "dft", "known_error": "On 20 ferromagnetic metals in our tests, given their measured structures and orders, it had the measured easy direction for 15 and the anisotropy constant within a factor of two for 10, but another order can reverse its sign."}, "notes": ["These values belong to the calculated collinear order, which may well not be the real one, and another order would have others.", "The finest k-mesh has 1,728 points, with 109 empty bands and a smearing of 0.1 eV.", "The remaining notes are on the crystal's structure and ground state.", "r²SCAN+U can choose the wrong magnetic order, or give one to a crystal that really has none."], "caution": "Some of these results are doubtful; see the notes after them.", "structure": {"origin_choice": 2, "cell": {"a": 6.029, "b": 10.735, "c": 11.449}, "sites": [["Ag", "16f", 0.125, 0.4853, 0.125], ["Fe", "8a", 0.125, 0.125, 0.125], ["O", "32h", 0.0547, 0.2591, 0.4504]], "relaxed_in": "r²SCAN+U (U = 2.5 eV on Fe)", "starting_structure": "a calculated one from the Open Quantum Materials Database"}, "values": {"anisotropy_constant_MJ_per_m3": null}, "ground_state": {"method": "r²SCAN+U", "program": "dft", "energy_above_hull_meV_per_atom": 156, "magnetic_order": "ferromagnetic"}, "notes_on_the_results": {"notes": ["None of the figures below is given as a value, since it is an oxide or a halide that comes out as a metal, which is often false and then spoils the anisotropy.", "Spin–orbit coupling is added to the collinear state by second variation. In r²SCAN the spin moments within atomic spheres are Ag −0.13, Fe 3.34, O 0.07 μB. This calculation leaves out the U, so its moments and gap differ from the ground state's. The net spin moment gives μ₀M = 0.48 T.", "The easiest direction comes out as c. Spins along a cost 0.386 meV per magnetic atom more, and along b, the hardest, 0.521. The barrier between the first two is K = 0.67 MJ/m³, to within about 0.01 from the k-points and their smearing.", "Orbital moments within atomic spheres, in second variation, with the spins along c and then along a, and positive where parallel to the atom's spin: Ag 0.007 and 0.012; Fe 0.008 and 0.010; O 0.003 and 0.003 μB.", "The remaining notes are on the crystal's structure and ground state.", "The crystal comes out as a metal with its U, which suits insulators: a U favours moments, and an order of charges or orbitals that would open a gap can be missed."]}, "run_times": {"this_property": ["r²SCAN single point with force-theorem magnetic anisotropy, 2 runs (14 atoms, 6×6×6 k-mesh, spin-polarised): 40 s and 1.8 min (12×12×12 k-mesh for the non-self-consistent bands) on 16 vCPUs (AMD EPYC).", "pymatgen, Ewald sums of magnetic dipoles: 1 s on 4 vCPUs (Intel Xeon).", "Together these used 40 vCPU-minutes."]}}